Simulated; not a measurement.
{"formula": "TiNb4Ir5", "space_group": "P4/mmm", "property": "Bader charges", "method": {"name": "r²SCAN, with Bader's analysis of the density", "program": "our DFT code", "known_error": "In our tests on over 100 crystals, our DFT code's and VASP's mean charges of an element differed by 0.01 e in the median, and by about 0.3 e at most, in perchlorates, where our DFT code's match a calculation with all the electrons."}, "notes": ["Sites are numbered by element in the order of the structure's list, and are given only where an element's atoms differ by 0.05 e or more.", "A Bader charge is not an oxidation state: in a salt it's usually smaller, and in an alloy it also counts how the atoms share the space.", "Our own script averages the atoms' charges, and gives any maximum of the density on a bond between two like atoms of a non-metal or metalloid to those atoms.", "Electrons between the atoms, as in an electride, count as an atom's unless the density has a maximum there.", "The values leave out spin–orbit coupling."], "structure": {"cell": {"a": 2.882, "c": 18.844}, "sites": [["Ti", "1a", 0, 0, 0], ["Nb", "2g", 0, 0, 0.1943], ["Nb", "2g", 0, 0, 0.398], ["Ir", "1d", 0.5, 0.5, 0.5], ["Ir", "2h", 0.5, 0.5, 0.0884], ["Ir", "2h", 0.5, 0.5, 0.2962]], "relaxed_in": "r²SCAN", "starting_structure": "a calculated one from the Alexandria database"}, "values": {"mean_charges_e": {"Ti": 1.56, "Nb": 1.23, "Ir": -1.3}, "charges_of_unlike_sites_e": {"Ir1": -1.24, "Ir2": -1.37, "Ir3": -1.25}, "mean_basin_volumes_Å3": {"Ti": 8.3, "Nb": 12.8, "Ir": 19.4}}, "ground_state": {"method": "r²SCAN", "program": "our DFT code", "energy_above_hull_meV_per_atom": 5, "magnetic_order": "none"}, "run_times": {"this_property": ["Our DFT code, r²SCAN single point with Bader charges (10 atoms, 576 k-points): 33 s on 4 vCPUs (AMD EPYC)."]}}